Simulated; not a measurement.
{"formula": "FeIr3", "space_group": "P6_3/mmc", "property": "magnetic moments under pressure", "method": {"name": "r²SCAN, from cells of slightly less and more volume with the shape and atoms relaxed, at 0 K", "program": "dft", "known_error": "In our tests of r²SCAN on three strongly magnetic metals, the net moment's fall with pressure was within 12% of the measured one in two of them, but three times too small in YFe₂, and in 29 crystals whose d ln m/d ln V was 1 or more, another meta-GGA found no magnetic order in half, and typically differed by a factor of two in the rest."}, "notes": ["The values leave out spin–orbit coupling.", "The remaining notes are on the crystal's structure and ground state.", "r²SCAN puts the magnetic metals Cr, Fe and Co too low in energy beside many of their compounds, so one that has been made can seem unstable, most of all where that element is among its competing phases.", "r²SCAN can give a metal moments that are too large, or that the real one lacks, and can choose the wrong order."], "caution": "The crystal's structure or ground state is in some doubt; see the notes after the results.", "values": {"log_moment_slope_with_log_volume": 0.86, "hydrostatic_bulk_modulus_GPa": 306}, "structure": {"cell": {"a": 5.411, "c": 4.34}, "sites": [["Fe", "2c", "1/3", "2/3", 0.25], ["Ir", "6h", 0.8309, 0.6618, 0.25]], "relaxed_in": "r²SCAN", "starting_structure": "a calculated one from the Materials Project"}, "ground_state": {"method": "r²SCAN", "program": "dft", "energy_above_hull_meV_per_atom": 40, "magnetic_order": "antiferromagnetic"}, "notes_on_the_results": {"notes": ["With 2% less and more volume (steps of 0.02 in ln V), and the shape and atoms relaxed, in the same magnetic order, the pressure changes by +6.40 and −5.82 GPa, which is a bulk modulus of 306 GPa. Each 1% of volume changes a by 0.33% and c by 0.33%.", "The integral of the spin density's size, which is 0.96 μB per atom, changes by −1.78% when squeezed and by +1.67% when stretched, so d ln m/d ln V is 0.86.", "The remaining notes are on the crystal's structure and ground state.", "Another structure of this formula, one from the Materials Project in space group I4/mmm, lies 25 meV per atom below the crystal.", "Another structure of this formula, one from the Materials Project in space group Pm-3m, lies 9 meV per atom below the crystal."]}, "run_times": {"this_property": ["r²SCAN relaxation in a fixed cell, 8 runs (32 atoms, 216 k-points, spin-polarised): from 68 s (2 steps) to 2.4 min (3 steps) on 16 vCPUs (AMD EPYC), summing to 15 min."]}}